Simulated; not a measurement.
{"film": "amorphous Ga–Zn oxide (Ga:Zn = 5:1)", "defect": "an oxygen vacancy", "method": "Plane-wave PAW DFT in VASP 6.6.1, with the potentials In_d, Ga_d_GW, Zn, O and H, at 450 eV, in a periodic amorphous cell of about 72 metal atoms, made self-consistent at the one k-point (¼, ¼, ¼). Each run begins with a rough one in PBEsol, which in a charged cell gives a BRMIX warning, as it starts from neutral atoms. Every run is a single point at a structure that r²SCAN relaxed in our DFT code, in a cell that a learned potential had quenched. A defect's structure is a minimum from a search about one site. It needn't be the lowest there, nor its charge the stable one. The cell has one defect for about 100 O, and a uniform background cancels any charge. Its O are matched to the perfect film's by the least movement, which also names any vacant site, and a distance from the defect is from the nearest of that site and its H. r²SCAN and LAK are meta-GGAs, and HSE06 is a screened hybrid. A shift is a core electron's binding energy, as XPS sees it, less its element's mean in the perfect cell. An initial-state shift has no hole, and is that of the depth of r²SCAN's 1s level, for the metals too. A shift with the hole comes from the cost in total energy of taking an electron from one atom's O 1s, In 3d, Ga 2p or Zn 2p shell and out of the cell, while the valence electrons relax, without spin, and the atoms and the other core electrons are held. That cost less the 1s level's depth is set against its mean over eight O, or two atoms of that metal, drawn at random from the perfect cell, and the difference is added to the initial-state shift. A defect's cell is aligned with the perfect one on the levels of the half of the atoms that lie furthest from the defect. The atoms described are any hydroxyl's O, the nearest metal to any H on metal and, where electrons are trapped, the nearby metal or pair of metals whose spheres gain most s electrons in r²SCAN. Beside an H, those must also match the metals that hold the electrons in our DFT code. If that leaves no O or no metal, the most changed one is added, which is that within 4 Å whose 1s level the defect moves most, up or down. In, Ga and Zn count as bonded to O within 2.65, 2.35 and 2.5 Å, and to H within 2.45, 2.2 and 2.25, and H to O within 1.3.", "film's_making": "The film is modelled by 8 cubic, periodic and stoichiometric cells of 174 atoms, with no surface and no hydrogen of their own. A learned potential cooled each from a melt, at 10 K/ps from 1,900 to 700 K, at no pressure. r²SCAN relaxed the cells to zero pressure, though a cube keeps a shear stress of about 1 GPa, and aged them: it put a vacancy (neutral, and +2) or a proton at each O, or a hydride beside each metal atom, relaxed, undid that and relaxed again, and kept any form that was over 0.04 eV lower with no O–O or metal–metal bond. A wider search can still find lower ones. A sputtered or ALD film isn't made so, and its structure may differ.", "known_errors": "An initial-state shift can have the wrong sign beside a defect: in our first 450 or so defects, r²SCAN's hole added 0.4 to 1.0 eV at a hydroxyl, and took 0.3 to 1.0 eV from a metal with trapped electrons, 0.2 ± 0.1 from a hydride's metal and 0.1 ± 0.2 from an O beside a vacancy. Beside a charged defect that was alone, with no free carriers, the shifts would be roughly 0.2 eV higher for each positive charge and lower for each negative one, which can be 100% of them, and that isn't added. The few drawn atoms leave the zero of the shifts with a hole unsure by about 0.04 eV, or 8% of a shift of 0.5 eV. In five defects' cells, a cutoff of 600 eV or four k-points moved r²SCAN's shifts by at most 0.01 eV, or 2% of their mean size. Between gases, such shifts were within about 5% of those of PySCF with all electrons, though each metal had only two or three gases. No larger cell was tried, and no second code has repeated a film.", "lab_check": "Against hydroxyls' measured O 1s shifts in eight crystalline hydroxides and oxyhydroxides, r²SCAN's were 14% (0.16 eV) off on average, mostly too small, which passes our bar of 25%. LAK's and HSE06's were 12% off. In amorphous InGaZnO₄, ZnGa₂O₄ and ZnAl₂O₄, seven separations of O 1s from a metal's line, less the same in that metal's own oxide, were 92% (0.23 eV) off in r²SCAN, which misses that bar, though the sources themselves scatter by 0.1 to 0.3 eV. The shifts of metal–metal bonds in GaSe and InSe had the right sign and were 33% too small, but are too few for a test. No shift at a vacancy or a hydride was checked.", "series": "XPS shifts: oxygen vacancies in amorphous Ga–Zn oxide (Ga:Zn = 5:1)", "cell": {"name": "cell 5, site 145, from a later search", "atoms_with_no_defect": "Ga60 Zn12 O102", "side_Å": 12.83, "film's_density_g/cm³": 5.2}, "charge": "+2", "metals_about_the_vacant_site_in_the_perfect_film": "Ga3Zn", "atoms_within_4_Å_of_the_defect_or_described_below,_by_their_numbers_in_this_cell,_xyz_in_Å": "the vacant site: 0.00 0.00 0.00; O 100: -0.15 0.35 -1.27; Ga 44: -0.59 -1.45 -1.15; Ga 9: -1.37 1.44 1.11; Zn 64: 1.77 0.73 -1.67; O 125: 0.20 -2.53 0.19; O 101: -2.57 0.21 0.45; O 105: -0.17 1.12 2.39; Ga 33: -1.11 1.89 -1.81; O 161: -0.97 2.79 -0.15; Ga 37: 1.44 -1.94 1.71; O 143: 2.94 -0.51 -0.76; O 129: 2.34 -0.30 2.00; O 144: 2.56 2.02 -0.31; O 167: -0.16 -1.80 2.73; O 113: -2.32 -1.56 -1.78; O 78: 0.24 -2.01 -2.78; Ga 7: 3.33 0.64 0.71; Zn 66: -3.49 -0.03 -1.32; Zn 65: -0.36 -0.16 3.79; O 98: -2.87 1.62 -2.25", "about_this_form": ["The film doesn't go back once this defect is undone, so its changes include a lasting rearrangement."], "atoms": [{"line": "O 1s of atom 125", "is": "the most changed O within 4 Å", "neighbours_(and_how_many_O_each_metal_has)": "Ga at 1.89 Å (4 O), Ga at 1.91 Å (5 O), Ga at 2.05 Å (5 O)", "from_the_defect_Å": 2.55, "in_the_perfect_film": "Ga at 1.84 Å (4 O), Ga at 1.98 Å (5 O), Ga at 2.00 Å (5 O)", "moved_from_there_Å": 0.08, "initial-state_shift_in_r²SCAN_eV": 0.71, "of_which_the_change_from_the_perfect_film_eV": 0.6, "shift_with_the_hole_eV": {"r²SCAN": 0.55, "LAK": 0.58, "HSE06": 0.57}}, {"line": "Zn 2p of atom 64", "is": "the most changed metal within 4 Å", "neighbours": "O at 1.91, 1.93, 2.00 and 2.03 Å; nearest metal Ga at 2.84 Å", "from_the_defect_Å": 2.54, "in_the_perfect_film": "O at 1.94, 2.01, 2.08, 2.11 and 2.43 Å; nearest metal Ga at 2.83 Å", "moved_from_there_Å": 0.18, "initial-state_shift_in_r²SCAN_eV": -0.14, "of_which_the_change_from_the_perfect_film_eV": -0.32, "shift_with_the_hole_eV": {"r²SCAN": -0.15, "LAK": -0.2, "HSE06": -0.16}}], "other_atoms_within_4_Å": {"columns": "the atom (and its neighbours), its distance from the defect in Å, its initial-state shift in r²SCAN, and the change in that from the perfect film, in eV", "rows": ["O 100 (Ga2Zn, was Ga3Zn) 1.33 0.42 0.58", "Ga 44 (4 O, was 5 O) 1.95 0.55 0.31", "Ga 9 (4 O, was 5 O) 2.28 -0.08 0.20", "O 101 (Ga2Zn) 2.62 -0.12 0.21", "O 105 (GaZn2, was Ga2Zn2) 2.65 -0.36 -0.23", "Ga 33 (4 O) 2.84 0.16 0.24", "O 161 (Ga3) 2.96 0.65 0.18", "Ga 37 (5 O) 2.96 0.34 0.21", "O 143 (Ga2Zn) 3.08 -0.56 -0.37", "O 129 (Ga3) 3.09 0.32 -0.27", "O 144 (Ga2Zn) 3.28 -0.33 -0.04", "O 167 (Ga2Zn) 3.28 -0.14 0.07", "O 113 (Ga2Zn) 3.32 0.20 0.06", "O 78 (Ga3) 3.44 0.71 0.40", "Ga 7 (5 O, was 4 O) 3.47 -0.26 -0.27", "Zn 66 (4 O) 3.73 0.17 -0.05", "Zn 65 (4 O) 3.81 -0.06 -0.21", "O 98 (Ga2Zn) 3.99 0.20 0.05"]}, "initial-state_shifts_in_r²SCAN_of_the_cell's_101_O": {"mean_change_from_the_perfect_film_of_the_12_within_4_Å_eV": 0.1, "greatest_eV": {"here": 1.38, "at_the_same_sites_in_the_perfect_film": 0.77}, "number_over_+0.8_eV": {"here": 1, "at_the_same_sites_in_the_perfect_film": 0}}, "rough_addition_to_the_shifts_beside_the_defect_if_it_were_alone,_with_no_background_or_free_carriers,_as_a_point_charge_in_the_film's_calculated_static_permittivity_eV": 0.47, "mean_seconds_for_one_hole_on_16_vCPUs,_with_the_last_two_starting_from_r²SCAN's_orbitals": {"the start in PBEsol": 306, "r²SCAN": 281, "LAK": 275, "HSE06": 2487}, "run_times": ["r²SCAN ground state, with core levels and field gradients, in VASP, 2 runs (173 to 174 atoms): 496 to 667 s each on 16 vCPUs (AMD EPYC, Intel Xeon).", "single points with a core hole in r²SCAN, then LAK, then HSE06, in VASP, 2 runs (173 atoms): 3,084 to 3,619 s each on 16 vCPUs (AMD EPYC, Intel Xeon).", "LAK ground state, with core levels and field gradients, in VASP (173 atoms): 778 s on 16 vCPUs (AMD EPYC).", "HSE06 ground state, with core levels and field gradients, in VASP (173 atoms): 3,294 s on 16 vCPUs (AMD EPYC)."]}